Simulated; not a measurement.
{"formula": "MoCr2Rh5", "space_group": "I4/mmm", "property": "electric field gradients and quadrupole couplings", "method": {"name": "r²SCAN", "program": "dft", "known_error": "In our tests on 74 crystals, none a known magnet or with a U, 83 quadrupole couplings lay typically 10% from the measured ones, but small ones can be far off, and in four salts with nearly degenerate d orbitals Fe's Mössbauer splittings were mostly 1.6 to 3 times too large."}, "notes": ["The gradients are for atoms at rest. Vzz is the tensor's principal value of largest size. A coupling is the size of eQVzz/h, for the isotope's tabulated quadrupole moment Q (Stone, IAEA, INDC(NDS)-0833, 2021). A site's number counts its element's sites in the structure's order.", "The gradients are those of the magnetic state, whose order, uneven filling of the orbitals or slight distortion can give a site a gradient or an asymmetry that the structure's symmetry forbids. Where it makes a site's atoms differ, the largest is given. An NQR line leaves out the hyperfine field of that order, which would split it.", "The remaining notes are on the crystal's structure and ground state.", "r²SCAN puts the magnetic metals Cr, Fe and Co too low in energy beside many of their compounds, so one that has been made can seem unstable, most of all where that element is among its competing phases.", "r²SCAN can give a metal moments that are too large, or that the real one lacks, and can choose the wrong order."], "caution": "Some of these results are doubtful; see the notes after them.", "values": {"sites": {"Mo": {"Vzz_1e21_V_per_m2": -0.8, "asymmetry": 0.0, "isotope": "95Mo", "quadrupole_coupling_size_MHz": 0.425, "highest_NQR_line_MHz": 0.127}, "Cr": {"Vzz_1e21_V_per_m2": 0.67, "asymmetry": 0.1, "Vzz_axis": "at right angles to c (towards a neighbouring Rh)", "isotope": "53Cr", "quadrupole_coupling_size_MHz": 2.44, "highest_NQR_line_MHz": 1.22}, "Rh1": {"Vzz_1e21_V_per_m2": -1.94, "asymmetry": 0.0}, "Rh2": {"Vzz_1e21_V_per_m2": 2.12, "asymmetry": 0.75}}}, "structure": {"cell": {"a": 5.42, "c": 7.509}, "sites": [["Mo", "2a", 0, 0, 0], ["Cr", "4c", 0, 0.5, 0], ["Rh", "2b", 0, 0, 0.5], ["Rh", "8f", 0.25, 0.25, 0.25]], "relaxed_in": "r²SCAN", "starting_structure": "a calculated one from the Alexandria database"}, "ground_state": {"method": "r²SCAN", "program": "dft", "energy_above_hull_meV_per_atom": 100, "magnetic_order": "antiferromagnetic"}, "notes_on_the_results": {"notes": ["Among the atoms of Cr, Vzz lies along 2 different directions.", "By Löwdin's projections, Cr's d orbitals hold 4.94 electrons, and dxy + dx²−y² − (dxz + dyz)/2 − dz² is +0.04, with z along the axis of Vzz. These counts move charge from anions to cations, so they compare only between sites with like neighbours, and to about 0.03 electron. A positive imbalance makes Vzz more positive, but uneven p orbitals, which aren't counted, often outweigh it.", "At Mo, Rh1 and Rh2, a coarser mesh of k-points may change the gradient by up to a quarter, or by 0.04 × 10²¹ V/m² where it is small."]}, "run_times": {"this_property": ["r²SCAN single point with electric field gradients, 2 runs (8 atoms, spin-polarised): 70 s (12×12×12 k-mesh) and 2.6 min (15×15×15 k-mesh) on 16 vCPUs (Intel Xeon).", "r²SCAN single point (8 atoms, 9×9×9 k-mesh, spin-polarised): 37 s on 16 vCPUs (Intel Xeon).", "Together these used 70 vCPU-minutes."]}}